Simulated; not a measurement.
{"formula": "CaYMgZn", "space_group": "P4mm", "property": "relaxed structure and formation energy", "method": {"name": "r²SCAN", "program": "dft", "known_error": "On alloys and other crystals with few anions or none in our tests, it missed measured formation enthalpies by 0.05 eV per atom and volumes by 1.5% on average. Its competing phases and elements may have used any of our builds. Put on one zero, their energies agreed within 0.13 meV per atom in nine of ten, but about one magnetic run in fifty ended in another state."}, "notes": ["A learned potential took the relaxation's first steps, and DFT finished it. No distortion of lower symmetry was looked for, except any that an order of spins or orbitals brings, so the crystal may be unstable against one.", "The hull is built from a list of measured and predicted phases of these elements, in the same method. Most of those were relaxed by a learned potential and then loosely by DFT, which in a few left the potential's cell as it was.", "In our tests the cohesive energies of 22 transition metals missed by 0.4 eV per atom on average, and a compound carries its elements' errors in proportion.", "The states at the Fermi level are averaged over about 0.1 eV.", "Our list of phases has no other structure of this formula, so none was compared."], "caution": "Some of these results are doubtful; see the notes after them.", "values": {"formation_energy_eV_per_atom": -0.2, "energy_above_hull_meV_per_atom": 41, "cohesive_energy_eV_per_atom": 2.55, "band_gap_eV": 0.0, "states_at_fermi_level_per_eV_per_atom": 0.68, "unenhanced_sommerfeld_coefficient_mJ_per_K2_per_mol_of_atoms": 1.61, "density_g_per_cm3": 3.45, "volume_Å3_per_atom": 26.32, "magnetic_order": "ferromagnetic", "kind_of_order_is_decided_in_this_method": false, "net_moment_μB_per_formula_unit": 0.41, "dimensions_of_bonding": 3, "is_polar": true, "nearest_neighbours_Å": {"Y–Zn": 3.05, "Ca–Zn": 3.21, "Y–Mg": 3.32}, "neighbours": {"Ca": "4 Zn at 3.21 Å, 4 Mg at 3.43 Å, 1 Y at 3.47 Å and 4 Ca at 3.69 Å", "Y": "4 Zn at 3.05 Å, 4 Mg at 3.32 Å, 1 Ca at 3.47 Å and 4 Y at 3.69 Å", "Mg": "4 Y at 3.32 Å, 4 Ca at 3.43 Å, 1 Zn at 3.65 Å and 4 Mg at 3.69 Å", "Zn": "4 Y at 3.05 Å and 4 Ca at 3.21 Å"}, "shortest_distances_of_other_pairs_Å": {"Zn–Zn": 3.69}, "lowest_mixture_of_other_formulas": [{"formula": "YZn", "space_group": "Pm-3m", "share_of_atoms": 0.5, "formation_energy_eV_per_atom": -0.385, "structure_is_from": "the Materials Project"}, {"formula": "CaMg2", "space_group": "P6_3/mmc", "share_of_atoms": 0.375, "formation_energy_eV_per_atom": -0.131, "structure_is_from": "the Materials Project"}, {"formula": "Ca", "share_of_atoms": 0.125}], "energy_above_that_mixture_meV_per_atom": 41}, "structure": {"cell": {"a": 3.685, "c": 7.752}, "sites": [["Ca", "1a", 0, 0, 0], ["Y", "1a", 0, 0, 0.4476], ["Mg", "1b", 0.5, 0.5, 0.7125], ["Zn", "1b", 0.5, 0.5, 0.2423]], "relaxed_in": "r²SCAN", "before_relaxation": {"source": "a calculated one from the Alexandria database", "space_group": "P4mm", "cell": {"a": 3.683, "c": 7.815}, "sites": [["Ca", "1a", 0, 0, 0], ["Y", "1a", 0, 0, 0.448], ["Mg", "1b", 0.5, 0.5, 0.7153], ["Zn", "1b", 0.5, 0.5, 0.2413]]}}, "notes_on_the_results": {"notes": ["The formation energy is relative to fcc Ca, hcp Y (ferromagnetic in r²SCAN, unlike the real metal; the moments lower that metal by about 40 meV per Y atom), hcp Mg and hcp Zn.", "The magnetic order is undecided, since the lowest states are too close to rank with confidence. DFT often gives a metal weak moments that the real one lacks, so this one's may not be real."]}, "run_times": {"relaxation_and_ground_state": ["The learned potential PET-MAD, first guess at the structure, which DFT may not use (4 atoms): 10 s on 4 vCPUs (Intel Xeon).", "r²SCAN single point, 12 runs: from 9 s (4 atoms, 432 k-points, light settings) to 31 s (8 atoms, 216 k-points, spin-polarised, light settings) on 4 vCPUs (AMD EPYC), summing to 3.9 min.", "r²SCAN single point (8 atoms, 972 k-points, spin-polarised): 23 s on 16 vCPUs (AMD EPYC).", "r²SCAN relaxation (4 atoms, 384 k-points, spin-polarised, 4 steps): 41 s on 4 vCPUs (AMD EPYC).", "r²SCAN relaxation (4 atoms, 1,944 k-points, spin-polarised, 6 steps): 53 s on 16 vCPUs (AMD EPYC).", "r²SCAN single point with band energies (4 atoms, 1,944 k-points, bands at 205 k-points, spin-polarised): 26 s on 16 vCPUs (AMD EPYC).", "Together these used 46 vCPU-minutes."]}}